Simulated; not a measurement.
{"formula": "Ti3PtN", "space_group": "R-3c", "property": "plasma frequency and Fermi velocity", "method": {"name": "r²SCAN", "program": "The DFT code and BoltzTraP2 26.3.1", "known_error": "In our tests on 28 metals, its plasma frequencies missed the measured ones by 13% in the median and were mostly too high, most of all in the magnets Fe and FeSn, at 1.7 and 2.6 times the measured."}, "notes": ["BoltzTraP2 interpolated the bands from 417 irreducible k-points. The sums over the Fermi surface are at 300 K, without spin–orbit coupling. The plasma frequency is Drude's, unscreened. All electrons are taken to have one mean free path λ, which isn't calculated. Correlations that make electrons heavier are left out."], "structure": {"cell": {"a": 5.798, "c": 14.036}, "sites": [["Ti", "18e", 0.4516, 0, 0.25], ["Pt", "6a", 0, 0, 0.25], ["N", "6b", 0, 0, 0]], "relaxed_in": "r²SCAN", "starting_structure": "a calculated one from the Alexandria database"}, "values": {"plasma_frequency_eV": 2.21, "rms_fermi_velocity_1e5_m_per_s": 2.33, "resistivity_times_mean_free_path_1e-16_ohm_m2": 26.6, "lowest_plasma_frequency_eV": 2.07, "highest_plasma_frequency_eV": 2.28, "resistivity_times_mean_free_path_along_best_axis_1e-16_ohm_m2": 25.8, "resistivity_times_mean_free_path_along_worst_axis_1e-16_ohm_m2": 28.3}, "ground_state": {"method": "r²SCAN", "program": "dft", "energy_above_hull_meV_per_atom": 0, "magnetic_order": "none"}, "notes_on_the_results": {"notes": ["The plasma frequency is 2.28 eV in the ab plane and 2.07 along c, with a root mean square of 2.21. On their own k-mesh, these sums have 0.47 states per eV and atom at the Fermi level.", "The resistivity times λ is 25.8 × 10⁻¹⁶ Ω m² in the ab plane and 28.3 along c, with a harmonic mean of 26.6."]}, "run_times": {"this_property": ["r²SCAN single point with band energies (10 atoms, 7×7×7 k-mesh, bands at 65 k-points): 16 s on 4 vCPUs (AMD EPYC).", "r²SCAN single point with band energies, 4 runs (10 atoms, 7×7×7 k-mesh): from 10 s (bands at 417 k-points) to 16 s (bands at 189 k-points) on 16 vCPUs (AMD EPYC), summing to 53 s.", "BoltzTraP2, band interpolation and Boltzmann transport, 3 runs (10 atoms): from 3 s (7 bands, 65 irreducible k-points) to 4 s (8 bands, 417 irreducible k-points) on 4 vCPUs (AMD EPYC), summing to 11 s.", "Together these used 16 vCPU-minutes."]}}